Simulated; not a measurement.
{"material": "amorphous Sc₁O₁.₀₉N₀.₂₇ on Si", "family": "amorphous insulators on silicon, germanium and other cubic channels", "design": {"channel": "Si", "host": "Sc", "guest": null, "share": 0.4, "nitrogen": 0.2}, "what": "band alignment of amorphous Sc₁O₁.₀₉N₀.₂₇ and Si(001), as the mean of 10 stacks", "method": "A stack is periodic, with two abrupt interfaces on Si(001), and has no native oxide, interlayer or hydrogen. No fixed charge is added. The insulator has just enough extra anions to take the electrons of the faces' cut bonds. The insulator was melted and quenched between the faces by the learned potential PET-MAD, with every mass set to 25 u, under restraints that keep the channel whole, its back bonds free of anions, the anions apart and the film unpolarised. Then r²SCAN relaxed it for up to about eight steps at one k-point, with the channel's inner planes held, and lined up the two sides by the potentials at their atoms. The insulator's edges are medians over 6 cells of the glass alone, which PET-MAD quenched and r²SCAN relaxed. They are from PBE0 with 1/ε∞ of exact exchange, in one snapshot of PET-MAD's zero-point and 300 K vibrations. The channel's edges are HSE06's at r²SCAN's lattice, with the valence edge raised as spin–orbit coupling raises r²SCAN's. The code is our DFT code, but for the channel's lattice and spin–orbit shift and the glass's ε∞, which are VASP's. VASP is version 6.6.1, in our patched build r9 for the channel, and our patched build r10 for the permittivity. Stacks and cells of the glass are tested by their structures, with limits of our own, and those that fail are left out of the means. A stack fails if no chain of bonds leads through its insulator, if it holds a molecule of N₂, or if it partly crystallised. A cell of the glass fails for either of the last two reasons, and also counts as partly crystallised if neighbouring cations' bond-order vectors q₆ overlap by over 0.5 on average. One with a bond between two anions is also run in r²SCAN on 2×2×2 k-points, and fails unless it has a gap of at least 0.5 eV there. Any that fail several tests are counted under only one. The method's own check against measurements was made without these tests. In 1 of the 6 cells of the glass that count, the relaxation stopped with a force of over 0.1 eV/Å left. The largest is 0.11 eV/Å. PET-MAD gives forces in two ways, as the gradient of its energy and by a quicker direct prediction, which needn't agree with it. The glass alone was quenched with the gradient. The stacks, and the glasses in the method's own check against measurements, were quenched with the direct forces. On average, the middles of the stacks' films are 92% as dense as the glass. In 1 of the 10 stacks that count, the potential bends inside the channel as if that had lost electrons to the film. The optical permittivity is from r²SCAN in VASP.", "check_against_measurements": {"summary": "This method failed its check, against internal photoemission from one group on 12 channels and photoemission from seven groups on silicon. Between channels, a change in the insulator's conduction edge over the channel's valence edge was 0.68 eV off (root mean square), where 0.5 was allowed and predicting no change gives 0.70. A change of insulator was 0.69 eV off for electrons, against 0.64, and 0.87 for holes, against 0.92. Without silica, both were about twice as far off as predicting no change. Against internal photoemission, the conduction edges of insulators other than silica lay 0.5 eV too low on silicon, on average, and 0.5 eV too high on germanium. Barriers for holes were 0.7 eV too high on average, and Al₂O₃'s and HfO₂'s on silicon 0.9 to 2.3 eV too high. Nine of the alloy channels weren't compared, SiGe among them. The channel's gap, which the barrier for electrons subtracts, is unchecked, as are the density, the permittivity and the bonds.", "properties": {}}, "caveats": ["The potential feels no long-range field, and it sets where the ions near the interface end up, and so the interface's dipole. Melting eight pairs again in r²SCAN moved their mean barriers by up to 0.7 eV, and the standard errors leave that out.", "A stack has a gap if r²SCAN gives it over 0.3 eV at its one k-point. The others are averaged in, and the mean is unsound if they are the majority.", "By our own rule, a cell is partly crystallised if its cations' strongest Bragg peak is over half a perfect crystal's. Glassy ones have 0.15 to 0.4 of it, and some lie between.", "The hybrid's gaps of these glasses can miss those of real films by about 2 eV either way. Silica's is 9.9 eV against a measured 8.9 (Afanas'ev and Stesmans, 2000)."], "against_photoemission": "This very pair wasn't compared. In the check's Sc₂O₃ on Si, the insulator's conduction edge over the channel's valence edge is 0.33 eV below one group's measured value, and the barrier for holes is 0.51 eV above what follows from that group's gap of the insulator. Nitrogen moves the valence edge, and this design may miss by another amount.", "percent_of_stacks_with_a_gap": 90.0, "channel_gap_ev": 1.117, "values": {"electron_barrier_ev": 1.227, "hole_barrier_ev": 1.957, "insulator_gap_ev": 4.301, "density_g_cm3": 3.675, "optical_permittivity": 4.837}, "standard_errors_of_sampling": {"electron_barrier_ev": 0.154, "hole_barrier_ev": 0.155, "insulator_gap_ev": 0.068, "density_g_cm3": 0.021, "optical_permittivity": 0.045}, "standard_deviation_between_stacks_ev": 0.444, "with_the_glass_edges_from": {"r2scan": {"electron_barrier_ev": 0.723, "hole_barrier_ev": 1.364}, "hse06": {"electron_barrier_ev": 1.205, "hole_barrier_ev": 1.843}, "dielectric_dependent_pbe0_at_rest": {"electron_barrier_ev": 1.392, "hole_barrier_ev": 2.031}}, "tests_of_the_structures": {"stacks": {"calculated": 10, "passed": 10}, "cells_of_the_glass": {"calculated": 6, "passed": 6}}, "definitions": "The barrier for holes is the channel's valence edge less the insulator's, and that for electrons is the insulator's conduction edge less the channel's. By our own rule, the glass's valence edge passes over one filled level for every 20 anions, which in oxides usually puts it 0.2 to 0.7 eV under the highest, and with nitrogen can put it further. Its conduction edge passes over up to as many empty levels that are spread over fewer than ten atoms.", "run_times": ["r²SCAN and HSE06 on the channel's crystal in our DFT code (8 atoms): 26 s on 16 vCPUs (Intel Xeon).", "melt and quench of the insulator on the channel with PET-MAD, 10 runs (223 atoms): 860 to 1,431 s each on 16 vCPUs (AMD EPYC, Intel Xeon).", "r²SCAN relaxation of the stack in our DFT code, 10 runs (223 atoms): 132 to 344 s each on 16 vCPUs (Intel Xeon).", "melt, quench and vibrations of the glass with PET-MAD, on its energy's gradient, 6 runs (111 atoms): 4,230 to 4,331 s each on 4 vCPUs (AMD EPYC).", "r²SCAN relaxation of the glass in our DFT code, 6 runs (111 atoms): 90 to 473 s each on 16 vCPUs (AMD EPYC).", "levels of the glass in our DFT code, once with HSE06 and twice with dielectric-dependent PBE0, 6 runs (111 atoms): 248 to 349 s each on 16 vCPUs (AMD EPYC, Intel Xeon)."]}